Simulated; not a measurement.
{"series": "Guests as interstitials at the Σ5 (210) twin boundary of CoSi (B20)", "what_changes": "the guest", "about": "These values are gathered from the members' own records, and the series may have further members that aren't given here. A pair of members is compared in the methods that have both. The methods disagree on it if two put it in opposite orders, each by more than any stated margin, and it's otherwise too close to tell if one is within that margin. Signs are counted likewise. A percentage is null where the mean size is within the margin. Agreement between methods doesn't show that they're right.", "quantities": [{"quantity": "segregation energy, in eV: the guest's lowest form at the boundary less its lowest in the bulk, so negative where it's bound", "methods_and_checks": [{"for": ["H as an interstitial", "C as an interstitial", "N as an interstitial", "O as an interstitial", "F as an interstitial"], "about": "A guest is kept to its named sort of site, in the bulk too, though it may prefer another. In our tests on 6 cases in conducting compounds, twice the area moved the lowest segregation energy by 0.03 eV on average (3% of the mean size, and at most 0.05 eV), and the change in the work of separation by 0.02 eV on average (2% of the mean size, and at most 0.03 eV). Harder searches on other potentials found a form over 0.05 eV lower, in the bulk or at the boundary, in 1 of 20 random cases, and on the faces in 1 of 20. The wider cells were of NiAl, RuAl and TiN, the searches were in those, ZrN and TaN, and neither had a silicide or an antisite. An added guest in a conducting compound has many forms. Too few measurements could be compared to pass or fail our segregation energies in conducting compounds. Against the only one, a loosely measured free energy in NiAl, r²SCAN bound the guest too strongly, by 438% of the measured size."}, {"for": ["B as an interstitial"], "about": "A guest is kept to its named sort of site, in the bulk too, though it may prefer another. In our tests on 6 cases in conducting compounds, twice the area moved the lowest segregation energy by 0.03 eV on average (3% of the mean size, and at most 0.05 eV), and the change in the work of separation by 0.02 eV on average (2% of the mean size, and at most 0.03 eV). Harder searches on other potentials found a form over 0.05 eV lower, in the bulk or at the boundary, in 1 of 20 random cases, and on the faces in 1 of 20. The wider cells were of NiAl, RuAl and TiN, the searches were in those, ZrN and TaN, and neither had a silicide or an antisite. An added guest in a conducting compound has many forms. The perfect crystal's energy, from which a segregation energy counts, is corrected to a cell of 432 sites, by r²SCAN's change there, in every method. Too few measurements could be compared to pass or fail our segregation energies in conducting compounds. Against the only one, a loosely measured free energy in NiAl, r²SCAN bound the guest too strongly, by 438% of the measured size."}], "members": [{"member": "H as an interstitial"}, {"member": "B as an interstitial"}, {"member": "C as an interstitial"}, {"member": "N as an interstitial"}, {"member": "O as an interstitial"}, {"member": "F as an interstitial"}]}, {"quantity": "change in the ideal work of separation, in eV for each guest, when the boundary is parted into two free faces, with the guest in its lowest form on or just under either face", "methods_and_checks": ["A guest is kept to its named sort of site, in the bulk too, though it may prefer another. In our tests on 6 cases in conducting compounds, twice the area moved the lowest segregation energy by 0.03 eV on average (3% of the mean size, and at most 0.05 eV), and the change in the work of separation by 0.02 eV on average (2% of the mean size, and at most 0.03 eV). Harder searches on other potentials found a form over 0.05 eV lower, in the bulk or at the boundary, in 1 of 20 random cases, and on the faces in 1 of 20. The wider cells were of NiAl, RuAl and TiN, the searches were in those, ZrN and TaN, and neither had a silicide or an antisite. An added guest in a conducting compound has many forms. Too few measurements could be compared to pass or fail our changes to cohesion in conducting compounds. r²SCAN had the right sign for 0 of 2 guests that mechanical tests find to strengthen NiAl's boundaries, or for 2 of 2 with the guest left where the cut finds it. No other compound was checked."], "members": [{"member": "H as an interstitial"}, {"member": "B as an interstitial"}, {"member": "C as an interstitial"}, {"member": "N as an interstitial"}, {"member": "O as an interstitial"}, {"member": "F as an interstitial"}]}]}